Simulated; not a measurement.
{"film": "amorphous In–Ga–Zn oxide (In:Ga:Zn = 2:1:2)", "defect": "an oxygen vacancy", "method": "Plane-wave PAW DFT in VASP 6.6.1, with the potentials In_d, Ga_d_GW, Zn, O and H, at 450 eV, in a periodic amorphous cell of about 72 metal atoms, made self-consistent at the one k-point (¼, ¼, ¼). Each run begins with a rough one in PBEsol, which in a charged cell gives a BRMIX warning, as it starts from neutral atoms. Every run is a single point at a structure that r²SCAN relaxed in our DFT code, in a cell that a learned potential had quenched. A defect's structure is a minimum from a search about one site. It needn't be the lowest there, nor its charge the stable one. The cell has one defect for about 100 O, and a uniform background cancels any charge. Its O are matched to the perfect film's by the least movement, which also names any vacant site, and a distance from the defect is from the nearest of that site and its H. The O K edge is the absorption of X-rays by one O's 1s electron, in the dipole approximation, as the mean of three polarisations. The cell is made self-consistent, without spin, with a whole 1s electron or half of one taken from that O and from the cell, in the meta-GGA r²SCAN or LAK. With that density held, the empty levels are found at four special k-points. A line's energy is its level, plus the cost in total energy of the whole hole in the same functional, plus one constant for each method, which puts crystalline ZnO's highest peak at 537.6 eV, the median of seven published spectra, which span 1.1 eV. Lines are Gaussians, 1 eV wide at half height, and there are no vibrations or excitations of a second electron. Everything is for 528 to 548 eV. The edge is where the cross-section first reaches 0.25 Mb, the mean energy is weighted by it, and a peak is a maximum that stands out by 3% of the highest. An initial-state shift is the depth of r²SCAN's 1s level with no hole, less the mean in the perfect cell. For that, the levels of the half of the atoms that lie furthest from the defect are aligned with the perfect cell's. The O is the hydroxyl's, or at a vacancy the one within 4 Å whose level the vacancy changes most, up or down. It's compared with the O at the same site of the perfect film. A film's spectrum would be the mean over all its O. The initial-state shifts aren't corrected for the charged defect's periodic images or background. In, Ga and Zn count as bonded to O within 2.65, 2.35 and 2.5 Å, and to H within 2.45, 2.2 and 2.25, and H to O within 1.3.", "film's_making": "The film is modelled by 7 cubic, periodic and stoichiometric cells of 161 atoms, with no surface and no hydrogen of their own. A learned potential cooled each from a melt, at 10 K/ps from 1,900 to 700 K, at no pressure. 1 more of this film's cells was dropped for beginning to crystallise. r²SCAN relaxed the cells to zero pressure, though a cube keeps a shear stress of about 1 GPa, and aged them: it put a vacancy (neutral, and +2) or a proton at each O, or a hydride beside each metal atom, relaxed, undid that and relaxed again, and kept any form that was over 0.04 eV lower with no O–O or metal–metal bond. A wider search can still find lower ones. A sputtered or ALD film isn't made so, and its structure may differ.", "known_errors": "At three sites in r²SCAN with a whole hole, a 3×3×3 mesh in place of the four k-points changed the cross-section by 1% on average, and moved the edge and peaks by at most 0.1 eV, though a faint peak can come or go. No larger cell was tried, and no second code has repeated a spectrum.", "lab_check": "Six measured peaks of crystalline β-Ga₂O₃, In₂O₃ and Mg(OH)₂ were compared with our nearest ones. On the scale that we had fixed beforehand, from the highest peaks of ZnO and MgO, r²SCAN's with a whole hole were 1.0 eV off on average, or 30% of the peaks' spacing, which misses our bar of 15%. That matched different peaks of MgO, so after seeing the spectra we set the scale here on ZnO alone. On it the miss is 0.5 eV (15%) with a whole hole in either functional, which is no fresh test. Half a hole does as well on the oxides, but gives no separate first peak in the hydroxide. The heights weren't checked, and we found no measured spectrum of a film like these or of a defect.", "series": "O K edges: oxygen vacancies in amorphous In–Ga–Zn oxide (In:Ga:Zn = 2:1:2)", "cell": {"name": "cell 1, site 73", "atoms_with_no_defect": "In28 Ga14 Zn28 O91", "side_Å": 12.74, "film's_density_g/cm³": 6.03}, "charge": "+2", "metals_about_the_vacant_site_in_the_perfect_film": "GaZn3", "atoms_within_4_Å_of_the_defect_or_described_below,_by_their_numbers_in_this_cell,_xyz_in_Å": "the vacant site: 0.00 0.00 0.00; Ga 37: -1.06 -1.39 0.47; O 120: -0.32 -1.52 -1.20; Zn 58: 0.57 0.04 -1.93; O 131: -1.44 0.13 1.47; Zn 68: 1.72 0.86 1.06; O 124: 2.12 0.32 -0.81; Zn 54: -0.70 2.61 -0.35; O 106: 0.71 2.53 0.96; O 101: -0.36 1.73 -2.17; O 117: -0.23 -2.61 1.52; O 149: -2.57 1.94 -0.44; O 102: -2.80 -1.85 -0.05; O 72: 2.56 -0.09 2.58; In 23: -0.97 0.35 3.50; In 14: -3.48 0.56 1.01; O 91: 0.92 -0.77 -3.69; In 2: 0.52 -3.54 -1.51; In 18: -2.53 1.63 -2.53; In 21: 3.60 -1.11 -1.28", "O": "atom 124", "is": "the most changed O within 4 Å", "neighbours_(and_how_many_O_each_metal_has)": "Zn at 1.93 Å (4 O), Zn at 1.98 Å (4 O), Zn at 2.00 Å (4 O), In at 2.11 Å (5 O)", "from_the_defect_Å": 2.29, "in_the_perfect_film": "Zn at 1.92 Å (4 O), Zn at 2.01 Å (5 O), In at 2.06 Å (4 O), Zn at 2.07 Å (5 O)", "moved_from_there_Å": 0.33, "initial-state_shift_in_r²SCAN_eV": 0.38, "of_which_the_change_from_the_perfect_film_eV": 0.7, "absorption_in_the_perfect_film": {"cross-section_in_Mb_at_every_0.5_eV_from_528_eV": {"r²SCAN, whole hole": "0.00 0.00 0.00 0.00 0.01 0.03 0.08 0.17 0.27 0.36 0.46 0.55 0.58 0.62 0.86 1.17 1.16 1.07 1.10 1.10 0.91 0.70 0.55 0.47 0.42 0.40 0.42 0.42 0.39 0.37 0.35 0.37 0.39 0.36 0.32 0.32 0.34 0.38 0.39 0.36 0.34", "r²SCAN, half a hole": "0.00 0.00 0.00 0.01 0.03 0.07 0.13 0.22 0.31 0.39 0.45 0.48 0.45 0.52 0.82 1.07 1.12 1.16 1.33 1.39 1.22 0.99 0.81 0.67 0.57 0.57 0.57 0.52 0.48 0.43 0.42 0.46 0.47 0.43 0.39 0.39 0.44 0.46 0.42 0.38 0.38", "LAK, whole hole": "0.00 0.00 0.00 0.00 0.01 0.04 0.10 0.19 0.28 0.37 0.48 0.54 0.55 0.63 0.92 1.17 1.10 1.01 1.06 1.04 0.83 0.64 0.53 0.46 0.41 0.38 0.39 0.40 0.38 0.36 0.33 0.35 0.37 0.35 0.32 0.32 0.35 0.38 0.37 0.35 0.34"}, "peaks_in_eV_(and_Mb)": {"r²SCAN, whole hole": "535.7 (1.20), 537.2 (1.13), 544.0 (0.39), 546.8 (0.39)", "r²SCAN, half a hole": "537.3 (1.40), 543.8 (0.47), 546.4 (0.46)", "LAK, whole hole": "535.6 (1.18), 537.2 (1.08), 544.0 (0.37), 546.6 (0.38)"}, "edge_eV": {"r²SCAN, whole hole": 531.87, "r²SCAN, half a hole": 531.68, "LAK, whole hole": 531.83}, "mean_energy_eV": {"r²SCAN, whole hole": 538.62, "r²SCAN, half a hole": 538.89, "LAK, whole hole": 538.56}}, "absorption_with_the_defect": {"cross-section_in_Mb_at_every_0.5_eV_from_528_eV": {"r²SCAN, whole hole": "0.00 0.00 0.00 0.00 0.00 0.00 0.02 0.09 0.25 0.45 0.60 0.69 0.72 0.67 0.62 0.70 0.95 1.24 1.41 1.33 1.05 0.74 0.58 0.50 0.46 0.44 0.39 0.38 0.41 0.41 0.36 0.31 0.27 0.25 0.27 0.29 0.28 0.27 0.29 0.31 0.33", "r²SCAN, half a hole": "0.00 0.00 0.00 0.00 0.00 0.02 0.07 0.15 0.28 0.42 0.57 0.68 0.66 0.59 0.61 0.73 0.88 1.13 1.43 1.62 1.42 1.07 0.89 0.77 0.68 0.59 0.55 0.57 0.58 0.50 0.41 0.36 0.32 0.34 0.35 0.33 0.30 0.31 0.35 0.36 0.34", "LAK, whole hole": "0.00 0.00 0.00 0.00 0.00 0.01 0.03 0.13 0.30 0.49 0.61 0.67 0.67 0.62 0.60 0.72 0.97 1.25 1.39 1.25 0.96 0.68 0.54 0.49 0.45 0.42 0.38 0.37 0.40 0.39 0.34 0.30 0.26 0.25 0.27 0.28 0.28 0.27 0.28 0.30 0.31"}, "peaks_in_eV_(and_Mb)": {"r²SCAN, whole hole": "533.9 (0.72), 537.1 (1.42)", "r²SCAN, half a hole": "533.6 (0.69), 537.5 (1.62)", "LAK, whole hole": "533.7 (0.68), 537.0 (1.39)"}, "edge_eV": {"r²SCAN, whole hole": 532.01, "r²SCAN, half a hole": 531.89, "LAK, whole hole": 531.88}, "mean_energy_eV": {"r²SCAN, whole hole": 538.38, "r²SCAN, half a hole": 538.69, "LAK, whole hole": 538.31}}, "change_from_the_perfect_film_eV": {"edge": {"r²SCAN, whole hole": 0.14, "r²SCAN, half a hole": 0.21, "LAK, whole hole": 0.04}, "mean energy": {"r²SCAN, whole hole": -0.24, "r²SCAN, half a hole": -0.2, "LAK, whole hole": -0.25}}, "run_times": ["r²SCAN ground state, with core levels and field gradients, in VASP, 2 runs (160 to 161 atoms): 555 to 859 s each on 16 vCPUs (AMD EPYC, Intel Xeon).", "r²SCAN single point with a core hole, and its absorption at that density, in VASP, 2 runs (160 to 161 atoms): 2,600 to 2,806 s each on 16 vCPUs (AMD EPYC, Intel Xeon).", "r²SCAN single point with half a core hole, and its absorption at that density, in VASP, 2 runs (160 to 161 atoms): 1,930 to 1,938 s each on 16 vCPUs (AMD EPYC, Intel Xeon).", "LAK single point with a core hole, and its absorption at that density, in VASP, 2 runs (160 to 161 atoms): 2,533 to 2,938 s each on 16 vCPUs (AMD EPYC).", "LAK ground state, with core levels and field gradients, in VASP, 2 runs (160 to 161 atoms): 664 to 770 s each on 16 vCPUs (AMD EPYC)."]}